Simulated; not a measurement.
{"formula": "SrAl12O19", "space_group": "P6_3/mmc", "property": "core-level binding energy in X-ray photoemission", "of": {"line": "O 1s"}, "method": {"name": "HSE06 without the valence electrons' spin–orbit coupling, with a core electron taken out of one atom in a supercell of 192 atoms, and the valence electrons relaxed (ΔSCF)", "program": "dft", "known_error": "In our tests without moments, this calculation in HSE06 missed 25 measured lines of B to Ti by 0.45 eV on average, mostly on the low side."}, "notes": ["The hole leaves the supercell charged. The DFT code adds 0.35 eV for its periodic images, with the electrons' permittivity of 3.1 that it gives in r²SCAN.", "Counted from the valence band's top, an energy tells as much of that top as of the atom's charge, and a spectrum that is counted from the Fermi level would lie higher.", "The sites of O are numbered as the structure lists them, and a value without a site is the mean over its atoms.", "The energies are the calculation's own, with no measured line to set their scale. In the supercell, the DFT code's search for a lower state of the electrons was off. Satellites, vibrations and surfaces are left out.", "The remaining notes are on the crystal's structure and ground state.", "The gap in r²SCAN is typically 20 to 30% too narrow, by our tests."], "values": {"binding_energy_from_the_valence_band_top_eV": 527.76, "binding_energy_from_the_valence_band_top_by_site_eV": {"O1": 527.81, "O2": 528.32, "O3": 526.89, "O4": 528.55, "O5": 527.19}, "counted_from": "the valence band's top"}, "structure": {"cell": {"a": 5.572, "c": 21.921}, "sites": [["Sr", "2c", "1/3", "2/3", 0.25], ["Al", "2a", 0, 0, 0], ["Al", "2b", 0, 0, 0.25], ["Al", "4f", "1/3", "2/3", 0.5284], ["Al", "4f", "1/3", "2/3", 0.6906], ["Al", "12k", 0.1682, 0.3364, 0.1088], ["O", "4e", 0, 0, 0.1496], ["O", "4f", "1/3", "2/3", 0.0543], ["O", "6h", 0.8184, 0.6368, 0.25], ["O", "12k", 0.1548, 0.3096, 0.552], ["O", "12k", 0.4976, 0.9952, 0.1482]], "relaxed_in": "r²SCAN", "starting_structure": "a calculated one from the Materials Project"}, "ground_state": {"method": "r²SCAN", "program": "dft", "energy_above_hull_meV_per_atom": 0, "magnetic_order": "none"}, "notes_on_the_results": {"notes": ["The same calculation in plain r²SCAN gives a mean of 529.27 eV. Part of that difference is the core's own, and alike in all of the element's crystals."]}, "run_times": {"this_property": ["HSE06 single point (64 atoms, 12 k-points): 66 s on 16 vCPUs (AMD EPYC).", "r²SCAN DFPT permittivity and Born charges with their ground state (64 atoms, 32 k-points, 32-point k-mesh for the field's response in a reduced basis): 6.3 min on 16 vCPUs (Intel Xeon).", "pydefect, image-charge correction: 2 s on 4 vCPUs (Intel Xeon).", "HSE06 ΔSCF core-level binding energy from a ground state and a spin-polarised core-hole run, 5 runs (192 atoms, 4 k-points): 34 to 52 min each on 32 vCPUs (Intel Xeon), summing to 3.6 h.", "r²SCAN single point (64 atoms, 12 k-points): 9 s on 4 vCPUs (AMD EPYC).", "r²SCAN ΔSCF core-level binding energy from a ground state and a spin-polarised core-hole run, 5 runs (192 atoms, 4 k-points): 61 s to 4.7 min each on 16 vCPUs (AMD EPYC), summing to 9.9 min.", "Together these used 119 vCPU-hours."]}}